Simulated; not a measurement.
{"formula": "CsMnInBr4", "space_group": "P2_1/m", "property": "band gap", "method": {"name": "HSE06, without phonons or spin–orbit coupling", "program": "dft", "known_error": "We have no test on such magnets, and in our tests on 44 magnetic insulators of 3d metals HSE06 missed the measured gap by 0.7 eV on average."}, "notes": ["HSE06's band edges were sought on its k-mesh, at points where the ground state's bands lie at or near their edges, and where its own levels pointed to a narrower gap. So a place that symmetry doesn't fix is usually taken from those bands, and is only rough.", "Excitations within a partly filled d shell can absorb light far below this gap.", "HSE06 with spin–orbit coupling isn't set up here for magnets.", "Spin–orbit coupling, which is left out, may change this gap.", "Coordinates of k are in the reciprocal axes of the conventional cell.", "The remaining notes are on the crystal's structure and ground state.", "r²SCAN+U+rVV10 can choose the wrong magnetic order, or give one to a crystal that really has none."], "caution": "The crystal's structure or ground state is in some doubt; see the notes after the results.", "structure": {"cell": {"a": 6.508, "b": 7.603, "c": 10.812, "beta": 115}, "sites": [["Cs", "2e", 0.1828, 0.25, 0.4146], ["Mn", "2e", 0.6861, 0.25, 0.7984], ["In", "2e", 0.3514, 0.25, 1.0055], ["Br", "2e", 0.8685, 0.25, 0.6386], ["Br", "2e", 0.9092, 0.25, 0.0535], ["Br", "4f", 0.5643, 0.0166, 0.2638]], "relaxed_in": "r²SCAN+U+rVV10 (U = 1.7 eV on Mn)", "starting_structure": "a calculated one from the Alexandria database"}, "values": {"band_gap_eV": 3.45, "gap_type": "indirect, but nearly direct", "valence_top_at": "zone-boundary point k = (0.5, 0, 0)", "conduction_bottom_at": "near k = (0.5, 0.26, −0.03)", "least_direct_gap_eV": 3.47, "least_direct_gap_at": "near k = (0.5, 0.25, 0)", "band_gap_with_spin_orbit_eV": null, "sizes_of_the_largest_moments_within_atomic_spheres_μB": {"Mn": 4.39}}, "ground_state": {"method": "r²SCAN+U+rVV10", "program": "dft", "energy_above_hull_meV_per_atom": 57, "band_gap_eV": 3.0, "magnetic_order": "antiferromagnetic"}, "notes_on_the_results": {"notes": ["At their nearest, the two edges' k-points lie 0.21 Å⁻¹ apart.", "The remaining notes are on the crystal's structure and ground state.", "The crystal's relaxation moved far from the starting structure."]}, "run_times": {"this_property": ["HSE06 single point with band energies (14 atoms, 12 k-points, bands at 6 k-points, spin-polarised): 91 s on 16 vCPUs (Intel Xeon).", "PBEsol+U single point (14 atoms, 6 k-points, spin-polarised): 17 s on 4 vCPUs (Intel Xeon).", "HSE06 single point (14 atoms, 12 k-points, spin-polarised): 65 s on 16 vCPUs (Intel Xeon).", "Together these used 43 vCPU-minutes."]}}